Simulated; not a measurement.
{"material": "Nb(110) on TiB(210) (FeB structure)", "family": "metal films on borides", "design": {"metal": "Nb(110)", "substrate": "TiB(210)"}, "interface": "Nb(110) on TiB(210) (FeB structure)", "metal_structure": "bcc", "model": "A clean film on a clean face, at 0 K. It is strained to a common cell with at least six of its atoms to a layer, and never to a smaller one or a multiple of that, even where the two lattices match, so it usually meets the face at many different sites. The work of adhesion is the work to part them, or twice the metal's surface energy if that is less. The contact angle follows from it by the Young–Dupré equation.", "method": "r²SCAN+rVV10 with PAW at 450 eV, in the DFT code. The learned potential PET-MAD searched for the face's reconstruction and the film's placing, and DFT relaxed the lowest that it found, with the ceramic's lower half held and the film's outer layers rigid. There is no dipole correction. Each material's crystal and surface energy, and an insulator's band edges, were calculated once beforehand, and aren't among this design's timed runs.", "check_against_measurements": {"summary": "The work of adhesion was compared with published wetting, mostly read at second hand (Samsonov 1973, Passerone 2006 and 2007, and others). Nearly all is of liquid drops, whose works were divided by 0.78, the median ratio of the liquids' measured tensions to the calculated surface energies. On 18 pairs, changes were 1.21 J/m² off, against 1.36 for predicting none. All 18 were calculated to wet fully, though 13 were measured at over 90°, perhaps on oxidised faces. Each value is then twice the metal's surface energy, whatever the substrate. With one disputed pair, Cu on TiB₂, the method is no better than predicting no change. The height is unchecked. Those pairs are all on TiB₂, ZrB₂ and HfB₂, so the other borides are unchecked, as are films of Sb, Bi and compounds.", "properties": {"work of adhesion": {"bar": "missed, with an error in a change of 1.21 J/m² where at most 0.45 was allowed, and 55% of signs right where 80% were needed", "least_change_taken_as_resolved": "1.3 J/m²"}}}, "work_of_adhesion_J_per_m2": 4.44, "work_to_part_J_per_m2": 4.44, "work_to_part_before_sides_relax_J_per_m2": 5.17, "work_to_part_by_PET_MAD_J_per_m2": 4.03, "given_back_as_sides_relax_J_per_m2": {"film": 0.57, "ceramic": 0.16}, "contact_angle_degrees": 38, "metal_surface_energy_J_per_m2": 2.48, "ceramic_surface_energy_mean_of_both_faces_J_per_m2": 3.15, "first_layer_above_highest_ceramic_atom_angstrom": 1.79, "first_layer_to_nearest_ceramic_atom": {"Nb–B": {"least_angstrom": 2.24, "mean_angstrom": 2.44, "film_atoms": 10, "film_atoms_near_the_least": 10, "near_means_within_angstrom": 0.35}, "Nb–Ti": {"least_angstrom": 2.53, "mean_angstrom": 2.8, "film_atoms": 10, "film_atoms_near_the_least": 8, "near_means_within_angstrom": 0.35}}, "in_the_top_angstrom_of_a_cell_of_the_bare_face": "4 B and 4 Ti", "area_angstrom2": 78.4, "film_principal_strains": [0.0453, -0.0237], "angle_as_laid_between_film_shortest_in_plane_bond_and_face_shortest_repeat_degrees": 37.1, "k_mesh": [6, 2, 1], "crystals": ["TiB is indexed in Pnma, with a = 6.091 Å, b = 3.044 Å, c = 4.550 Å, as DFT relaxed it. It started from the Crystallography Open Database's entry 9008946, which PET-MAD relaxed first."], "structure_relaxed_by_PET_MAD": {"cell_angstrom": [[0.0, 4.55, 0.0], [-17.225, 0.0, 0.0], [0.0, 0.0, 27.143]], "elements": ["B", "B", "B", "B", "Ti", "Ti", "Ti", "Ti", "Ti", "Ti", "Ti", "Ti", "B", "B", "B", "B", "B", "B", "B", "B", "Ti", "Ti", "Ti", "Ti", "Ti", "Ti", "Ti", "Ti", "B", "B", "B", "B", "B", "B", "B", "B", "Ti", "Ti", "Ti", "Ti", "Ti", "Ti", "Ti", "Ti", "B", "B", "B", "B", "B", "B", "B", "B", "Ti", "Ti", "Ti", "Ti", "Ti", "Ti", "Ti", "Ti", "B", "B", "B", "B", "Nb", "Nb", "Nb", "Nb", "Nb", "Nb", "Nb", "Nb", "Nb", "Nb", "Nb", "Nb", "Nb", "Nb", "Nb", "Nb", "Nb", "Nb", "Nb", "Nb", "Nb", "Nb", "Nb", "Nb", "Nb", "Nb", "Nb", "Nb", "Nb", "Nb", "Nb", "Nb", "Nb", "Nb", "Nb", "Nb", "Nb", "Nb", "Nb", "Nb"], "positions_angstrom": [[-2.519, 1.784, 5.5], [-11.131, 1.784, 5.5], [-6.825, 0.492, 5.5], [-15.437, 0.492, 5.5], [-4.529, 0.57, 5.612], [-13.141, 0.57, 5.612], [-0.222, 1.705, 5.612], [-8.835, 1.705, 5.612], [-1.956, 3.985, 6.034], [-10.568, 3.985, 6.034], [-6.262, 2.84, 6.034], [-14.874, 2.84, 6.034], [-3.867, 2.705, 6.2], [-12.479, 2.705, 6.2], [-8.173, 4.12, 6.2], [-16.785, 4.12, 6.2], [-4.717, 1.826, 7.527], [-13.329, 1.826, 7.527], [-0.411, 0.449, 7.527], [-9.023, 0.449, 7.527], [-6.681, 0.561, 7.739], [-15.293, 0.561, 7.739], [-2.375, 1.714, 7.739], [-10.987, 1.714, 7.739], [-4.078, 3.993, 8.168], [-12.69, 3.993, 8.168], [-8.384, 2.832, 8.168], [-16.996, 2.832, 8.168], [-1.742, 4.096, 8.35], [-10.354, 4.096, 8.35], [-6.048, 2.729, 8.35], [-14.66, 2.729, 8.35], [-6.871, 1.795, 9.714], [-15.458, 1.84, 9.682], [-2.551, 0.428, 9.736], [-11.166, 0.478, 9.674], [-0.208, 0.562, 9.88], [-8.835, 0.552, 9.882], [-4.533, 1.66, 9.908], [-13.123, 1.769, 9.856], [-6.233, 3.931, 10.372], [-14.817, 4.04, 10.292], [-1.891, 2.813, 10.378], [-10.544, 2.86, 10.285], [-3.873, 4.04, 10.556], [-12.492, 4.161, 10.486], [-8.207, 2.701, 10.516], [-16.774, 2.733, 10.506], [-4.732, 0.33, 11.958], [-13.303, 0.586, 11.806], [-0.317, 1.791, 11.886], [-9.098, 1.822, 11.853], [-2.324, 0.479, 12.148], [-11.03, 0.603, 12.007], [-6.769, 1.624, 12.08], [-15.219, 1.823, 12.012], [-8.518, 3.995, 12.385], [-16.914, 4.003, 12.389], [-4.098, 2.662, 12.393], [-12.721, 2.963, 12.418], [-1.59, 2.686, 12.761], [-10.419, 2.795, 12.524], [-6.09, 3.897, 12.745], [-14.584, 4.259, 12.538], [-18.441, 4.125, 14.745], [-20.01, 6.637, 14.746], [-21.685, 4.553, 14.433], [-23.252, 6.7, 14.658], [-24.821, 4.217, 14.75], [-26.582, 6.243, 14.323], [-28.328, 3.726, 14.579], [-30.422, 5.619, 14.263], [-32.221, 3.563, 14.62], [-16.932, 6.213, 14.322], [-16.588, 3.998, 16.972], [-18.288, 6.373, 16.996], [-20.05, 4.193, 17.024], [-21.747, 6.497, 17.021], [-23.426, 4.217, 17.0], [-25.177, 6.411, 16.971], [-26.888, 4.044, 16.939], [-28.625, 6.194, 16.831], [-30.343, 3.859, 16.888], [-32.073, 6.133, 16.876], [-18.304, 4.069, 19.313], [-20.027, 6.344, 19.313], [-21.749, 4.069, 19.313], [-23.472, 6.344, 19.313], [-25.194, 4.069, 19.313], [-26.916, 6.344, 19.313], [-28.639, 4.069, 19.313], [-30.362, 6.344, 19.313], [-32.084, 4.069, 19.313], [-16.582, 6.344, 19.313], [-16.582, 4.069, 21.643], [-18.304, 6.344, 21.643], [-20.027, 4.069, 21.643], [-21.749, 6.344, 21.643], [-23.472, 4.069, 21.643], [-25.194, 6.344, 21.643], [-26.916, 4.069, 21.643], [-28.639, 6.344, 21.643], [-30.362, 4.069, 21.643], [-32.084, 6.344, 21.643]]}, "structure_relaxed_by_DFT": {"cell_angstrom": [[0.0, 4.55, 0.0], [-17.225, 0.0, 0.0], [0.0, 0.0, 27.143]], "elements": ["B", "B", "B", "B", "Ti", "Ti", "Ti", "Ti", "Ti", "Ti", "Ti", "Ti", "B", "B", "B", "B", "B", "B", "B", "B", "Ti", "Ti", "Ti", "Ti", "Ti", "Ti", "Ti", "Ti", "B", "B", "B", "B", "B", "B", "B", "B", "Ti", "Ti", "Ti", "Ti", "Ti", "Ti", "Ti", "Ti", "B", "B", "B", "B", "B", "B", "B", "B", "Ti", "Ti", "Ti", "Ti", "Ti", "Ti", "Ti", "Ti", "B", "B", "B", "B", "Nb", "Nb", "Nb", "Nb", "Nb", "Nb", "Nb", "Nb", "Nb", "Nb", "Nb", "Nb", "Nb", "Nb", "Nb", "Nb", "Nb", "Nb", "Nb", "Nb", "Nb", "Nb", "Nb", "Nb", "Nb", "Nb", "Nb", "Nb", "Nb", "Nb", "Nb", "Nb", "Nb", "Nb", "Nb", "Nb", "Nb", "Nb", "Nb", "Nb"], "positions_angstrom": [[-2.519, 1.784, 5.5], [-11.131, 1.784, 5.5], [-6.825, 0.492, 5.5], [-15.437, 0.492, 5.5], [-4.529, 0.57, 5.612], [-13.141, 0.57, 5.612], [-0.222, 1.705, 5.612], [-8.835, 1.705, 5.612], [-1.956, 3.985, 6.034], [-10.568, 3.985, 6.034], [-6.262, 2.84, 6.034], [-14.874, 2.84, 6.034], [-3.867, 2.705, 6.2], [-12.479, 2.705, 6.2], [-8.173, 4.12, 6.2], [-16.785, 4.12, 6.2], [-4.717, 1.826, 7.527], [-13.329, 1.826, 7.527], [-0.411, 0.449, 7.527], [-9.023, 0.449, 7.527], [-6.681, 0.561, 7.739], [-15.293, 0.561, 7.739], [-2.375, 1.714, 7.739], [-10.987, 1.714, 7.739], [-4.078, 3.993, 8.168], [-12.69, 3.993, 8.168], [-8.384, 2.832, 8.168], [-16.996, 2.832, 8.168], [-1.742, 4.096, 8.35], [-10.354, 4.096, 8.35], [-6.048, 2.729, 8.35], [-14.66, 2.729, 8.35], [-6.88, 1.797, 9.704], [-15.471, 1.839, 9.68], [-2.56, 0.431, 9.721], [-11.179, 0.472, 9.673], [-0.23, 0.563, 9.881], [-8.856, 0.549, 9.879], [-4.547, 1.662, 9.906], [-13.143, 1.759, 9.853], [-6.248, 3.948, 10.38], [-14.831, 4.035, 10.294], [-1.911, 2.808, 10.37], [-10.555, 2.844, 10.283], [-3.885, 4.044, 10.55], [-12.505, 4.161, 10.487], [-8.215, 2.699, 10.513], [-16.788, 2.725, 10.497], [-4.736, 0.347, 11.936], [-13.306, 0.563, 11.804], [-0.335, 1.791, 11.873], [-9.103, 1.825, 11.837], [-2.336, 0.497, 12.11], [-11.022, 0.602, 11.997], [-6.761, 1.627, 12.062], [-15.247, 1.794, 12.002], [-8.506, 3.984, 12.395], [-16.924, 3.999, 12.387], [-4.099, 2.686, 12.408], [-12.726, 2.937, 12.417], [-1.608, 2.694, 12.739], [-10.426, 2.808, 12.503], [-6.105, 3.922, 12.721], [-14.6, 4.221, 12.514], [-18.485, 4.136, 14.705], [-20.038, 6.616, 14.742], [-21.725, 4.59, 14.43], [-23.305, 6.764, 14.622], [-24.859, 4.29, 14.754], [-26.622, 6.258, 14.329], [-28.348, 3.745, 14.565], [-30.445, 5.586, 14.256], [-32.246, 3.549, 14.607], [-16.988, 6.228, 14.292], [-16.602, 4.024, 16.934], [-18.303, 6.423, 16.946], [-20.058, 4.229, 16.982], [-21.768, 6.521, 16.961], [-23.457, 4.247, 16.951], [-25.225, 6.455, 16.921], [-26.927, 4.082, 16.909], [-28.661, 6.205, 16.816], [-30.374, 3.88, 16.867], [-32.1, 6.133, 16.841], [-18.311, 4.081, 19.219], [-20.033, 6.356, 19.219], [-21.756, 4.081, 19.219], [-23.478, 6.356, 19.219], [-25.2, 4.081, 19.219], [-26.923, 6.356, 19.219], [-28.645, 4.081, 19.219], [-30.368, 6.356, 19.219], [-32.09, 4.081, 19.219], [-16.588, 6.356, 19.219], [-16.588, 4.081, 21.55], [-18.311, 6.356, 21.55], [-20.033, 4.081, 21.55], [-21.756, 6.356, 21.55], [-23.478, 4.081, 21.55], [-25.2, 6.356, 21.55], [-26.923, 4.081, 21.55], [-28.645, 6.356, 21.55], [-30.368, 4.081, 21.55], [-32.09, 6.356, 21.55]]}, "run_times": ["search of a film's placings with PET-MAD (104 atoms): 70 s on 16 vCPUs (AMD EPYC).", "r²SCAN+rVV10 relaxation of a slab, 5 runs (40 to 104 atoms): 71 to 274 s each on 16 vCPUs (AMD EPYC, Intel Xeon)."]}